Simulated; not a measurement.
{"formula": "Sr3Cu4", "space_group": "Cmcm", "property": "optical response and colour of a metal", "method": {"name": "r²SCAN", "program": "dft", "known_error": "In our tests on 21 metals, its reflectance near 633 nm missed the measured one by 4 percentage points in the median, but by 19 to 28 in copper, TiN and AuAl₂, and in an earlier test by 38 in VN."}, "notes": ["The spectrum is that of independent particles, without local fields or spin–orbit coupling. The free electrons' damping isn't calculated, but taken as 0.1 eV. The transitions between bands are smeared by 0.1 eV, and their lifetimes, which would smooth peaks and dips, are left out.", "A reflectance is a flat surface's at normal incidence, and the colour is that of its mirror reflection in daylight. They and ε are means over polarisations. The film is free-standing and has that mean ε, and the sunlight is AM1.5G. The sphere is far smaller than the wavelength, and a value for a range is a mean over photon energy.", "r²SCAN puts the filled d bands of Cu too high, so any transitions from them begin too low, in a true metal by some tenths of an eV.", "The lowest plasmon is taken as the first energy at which ε₁ rises through zero with an ε₂ under 2, or under 5 if that zero is sharp. The strongest peak of energy loss can lie far higher."], "structure": {"cell": {"a": 4.395, "b": 11.135, "c": 13.849}, "sites": [["Sr", "4c", 0, 0.016, 0.25], ["Sr", "8f", 0, 0.2679, 0.6043], ["Cu", "4a", 0, 0, 0], ["Cu", "4c", 0, 0.3298, 0.25], ["Cu", "8f", 0, 0.4462, 0.0792]], "relaxed_in": "r²SCAN", "starting_structure": "a calculated one from the Alexandria database"}, "values": {"unscreened_plasma_energy_of_free_electrons_eV": 2.94, "least_unscreened_plasma_energy_over_polarisations_eV": 2.15, "polarisation_of_plasmon_and_onset": "along c", "lowest_plasmon_eV": 6.94, "interband_onset_eV": null, "reflectance_percent": {"450 nm": 55, "550 nm": 63, "633 nm": 65, "650 nm": 65}, "permittivity_at_633_nm": {"ε1": -9.2, "ε2": 12}, "interband_ε2": {"0.5 eV": 74, "0.75 eV": 62, "1 eV": 40, "1.25 eV": 29, "1.5 eV": 19, "2 eV": 11, "3 eV": 5.3, "5 eV": 3.0}, "plasmonic_quality_−ε1/ε2_at_633_nm": 0.79, "colour_CIELAB": {"L*": 83, "a*": -1, "b*": 7, "C*": 7}, "sunlight_absorbed_by_an_opaque_piece_percent": 35, "daylight_through_a_10_nm_film_percent": 40, "width_of_hyperbolic_range_eV": 0.0, "absorption_of_a_small_sphere_in_water_um2_per_um3": {"400 to 700 nm": 34, "700 to 1350 nm": 5.0}, "mean_interband_ε2_from_800_to_2500_nm": 43}, "ground_state": {"method": "r²SCAN", "program": "dft", "energy_above_hull_meV_per_atom": 71, "magnetic_order": "none"}, "notes_on_the_results": {"notes": ["The free electrons' plasma energy is 2.94 eV (3.2 along a, 2.2 along b and 3.3 along c). The plasmon is given for light polarised along c, where the crystal conducts best. That polarisation's ε₁ first rises through zero at 0.50 eV, but with an ε₂ of 82 that is too damped to count as a plasmon. The lowest zero that is sharp, or has little loss, is the plasmon at 6.94 eV. By axis, the lowest plasmons are: 7.20 eV (a zero at 0.35 eV is too damped) along a, 7.79 eV (a zero at 0.33 eV is too damped) along b and 6.94 eV (a zero at 0.50 eV is too damped) along c.", "For light polarised along c, the ε₂ of the transitions between bands is already over 1 at 0.3 eV, the lowest energy that is looked at, so no onset is given. A clear window, in which it stays under 1 just above the plasmon, is looked for only where the plasmon lies under 5 eV.", "At 633 nm, by axis, ε is −12 + 10i along a, −5.3 + 13i along b and −10 + 11i along c. Depending on the polarisation, it reflects 72% along a, 56% along b and 67% along c, a contrast of 15 points by the unrounded values.", "The absorption of a small sphere of it in water has no strong, clear peak between 0.5 and 5 eV, but rises to 119 μm² per μm³ by 5 eV. The sphere's plasmon needs ε₁ near −3.5 and a small ε₂.", "From 6.94 eV to 7.79 eV, ε₁ is negative for one polarisation and positive for another, and that is the widest of several such stretches. But to count as hyperbolic it has to be larger in size than ε₂ in both, and no such range is 0.05 eV wide. Within that stretch it comes nearest at 7.60 eV, where ε is 0.21 + 1.5i along a, −0.12 + 1.7i along b and 0.13 + 1.5i along c."]}, "run_times": {"this_property": ["r²SCAN single point with independent-particle optics (14 atoms, 192 k-points, 233 bands, k·p interpolation between the k-points): 8.6 min on 4 vCPUs (Intel Xeon)."]}}